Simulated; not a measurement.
{"formula": "Pb2ZnF6", "space_group": "P4_2/ncm", "property": "refractive index and optical absorption", "method": {"name": "r²SCAN with spin–orbit coupling, by independent particles, with the shift that would give HSE06's gap without the coupling, and without excitons, local fields or phonons", "program": "dft", "known_error": "In our tests it missed 15 measured gaps of compounds of Tl, Pb or Bi by 0.4 eV on average, mostly too low, and eight refractive indices were 4% too high."}, "notes": ["Each transition is smeared by 0.1 eV, which limits how well an onset is placed.", "In our tests on five halides of Tl or Pb, HSE06's gap with the coupling was 0.4 to 1.0 eV narrower than the measured one.", "The remaining notes are on the crystal's structure and ground state.", "Without spin–orbit coupling, the gap in r²SCAN of a halide of Tl or Pb is typically about 10% too narrow.", "With spin–orbit coupling a gap in r²SCAN is usually too narrow, so it needn't be nearer the real one than the gap without."], "caution": "The crystal's structure or ground state is in some doubt; see the notes after the results.", "values": {"refractive_index_at_long_wavelengths": 1.77, "electronic_permittivity": 3.13, "refractive_index_at_589_nm": 1.79, "refractive_index_at_589_nm_by_polarisation": {"across c": 1.8, "along c": 1.78}, "birefringence_at_long_wavelengths": 0.026, "birefringence_at_589_nm": 0.027, "abbe_number": 44, "onset_of_direct_absorption_at_1_per_μm_eV": 6.25, "onset_above_band_gap_eV": 0.72, "onset_of_direct_absorption_at_10_per_μm_eV": 6.53, "direct_absorption_at_589_nm_per_μm": 0, "efficiency_of_an_ideal_solar_cell_0.5_μm_thick_by_direct_absorption_percent": 0.0}, "structure": {"origin_choice": 2, "cell": {"a": 5.645, "c": 15.942}, "sites": [["Pb", "8i", 0.0101, 0.0101, 0.1556], ["Zn", "4c", 0, 0, 0.5], ["F", "4a", 0.75, 0.25, 0], ["F", "4b", 0.75, 0.25, 0.75], ["F", "4e", 0.25, 0.25, 0.2579], ["F", "4e", 0.25, 0.25, 0.4662], ["F", "8i", 0.0542, 0.0542, 0.6219]], "relaxed_in": "r²SCAN", "starting_structure": "a calculated one from the Materials Project"}, "ground_state": {"method": "r²SCAN", "program": "dft", "energy_above_hull_meV_per_atom": 0, "magnetic_order": "none"}, "notes_on_the_results": {"notes": ["Every transition is moved up by 1.58 eV, which without the coupling would make the least direct gap 5.99 eV, as in HSE06. The coupling narrows r²SCAN's least direct gap by 0.35 eV, to 4.06 eV, which the shift makes 5.64 eV. It narrows r²SCAN's band gap by 0.35 eV, and the same change turns the 5.88 eV in HSE06 into 5.53 eV.", "Direct absorption that is under 1 per μm, but can still matter in a thick piece, begins at the least direct gap of 5.64 eV.", "The polarisations' onsets lie close together: their spread, from where one reaches 1 per μm to where all do, is 0.07 eV.", "Up to 13 eV, the mean ε₂, smoothed by 0.1 eV, has peaks of 5.0 at 7.1 eV, 4.5 at 8.9 eV and 4.0 at 10.4 eV.", "Without the coupling, by the same functional and shift, absorption would reach 1 per μm at 6.72 eV, which is 0.84 eV above its band gap of 5.88 eV; the index at 589 nm would be 1.77; the Abbe number would be 49.4; a film's efficiency would be 0.0%.", "The remaining notes are on the crystal's structure and ground state.", "The ground state's band edges weren't searched for again with spin–orbit coupling, so its gap with that may be too wide."]}, "run_times": {"this_property": ["r²SCAN single point (36 atoms, 100 k-points): 14 s on 16 vCPUs (AMD EPYC).", "HSE06 single point with band energies (36 atoms, 16 k-points, bands at 2 k-points): 35 s on 16 vCPUs (AMD EPYC).", "r²SCAN+SOC single point with band energies (36 atoms, 16 k-points, with a search for the band edges over many further k-points): 25 s on 16 vCPUs (AMD EPYC).", "r²SCAN+SOC single point with independent-particle optics (36 atoms, 50 k-points, 1,350-point k-mesh for the optics, 544 bands): 18 min on 16 vCPUs (AMD EPYC).", "r²SCAN single point with independent-particle optics (36 atoms, 50 k-points, 1,350-point k-mesh for the optics, 272 bands): 94 s on 16 vCPUs (AMD EPYC).", "r²SCAN single point with independent-particle optics (36 atoms, 32 k-points, 16-point k-mesh for the optics, 272 bands, k·p interpolation between the k-points): 3.5 min on 4 vCPUs (AMD EPYC).", "Together these used 5.8 vCPU-hours."]}}